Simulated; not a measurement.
{"material": "Al0.67Sc0.33N with Ca on 2.08% of the cation sites and Hf on 2.08% of the cation sites, stress-free", "series": ["Al0.67Sc0.33N with 1 X on cation sites and 1 Hf on cation sites, in a cell of 48 formula units, stress-free: the element X changes", "Al0.67Sc0.33N with 1 Ca on cation sites and 1 X on cation sites, in a cell of 48 formula units, stress-free: the element X changes", "Al0.67Sc0.33N with n Ca on cation sites and n Hf on cation sites, in a cell of 48 formula units, stress-free: the number n changes"], "method": "Plane-wave PAW DFT in our DFT code, with static nuclei, in a neutral periodic cell of 48 formula units, Al30Sc16HfCaN48. Structures were searched with the learned potential PET-MAD, which also proposed the steps, and relaxed on r²SCAN+rVV10's forces at the k-point (¼, ¼, ¼). Values in r²SCAN, PBEsol and LDA are each relaxed again in that functional, on its own lattice, and HSE06's are single points on the r²SCAN+rVV10 structures. Energies, gaps and charges are taken on four k-points that include Γ, after a search for lower electronic states, which also tries spin in the main method, and in the others if the gap is narrow. A gap is between the last filled and the first empty level there, a defect's included. The smooth cutoff is centred at 570 eV, or 510 eV in HSE06. The cell's size and c/a are free, and it keeps its hexagonal shape. The cations are in one fixed quasi-random arrangement. Coordinations are Hoppe's effective ones, with their weighted bond lengths. The dopants' and vacancies' sites aren't searched again in the reversed state, so it can differ in energy. Uniform reversal is a climbing elastic band on which the columns of atoms along c are held in step. The atoms are otherwise free. A barrier is its top over the starting state. That top wasn't tested for a second unstable direction, so a lower way may lie beside it. The polarisation is half the charge that a reversal moves along c, by Berry phases. Those phases, and the images' and the reversed state's energies, are at (¼, ¼, ¼). The steepest slope is the field along c at which the band's own path would run downhill throughout. Nothing is relaxed in a field, so it only estimates the intrinsic coercive field. Real films switch by nuclei and moving walls, at lower fields. The free path holds no atoms, and its barrier depends on the cell's size. It was searched with PET-MAD, on which its way between the saddles rests. The other methods have only the saddle that is highest in the main one.", "known_errors": ["The checks against measurements give mean differences, for r²SCAN+rVV10 unless another method is named. Our marks were set beforehand. A value's is in brackets, and changes between compositions or stresses have to be within 50% of their size, with 80% going the right way.", "The polarisation, against the remanent one of AlScN, AlBN, AlYN, AlGdN, GaScN and ZnMgO films: 7% off on 15 values (mark 10%); the changes are 37% off; 6 of 6 go the right way. This met our marks.", "The steepest slope of a uniform reversal's energy against its polarisation, in stress-free cells, against alloy films' coercive fields: 4.0 times as large on 9 values (mark 50%). This missed our marks. In clamped AlScN it's 6 times. Films switch by nuclei and moving walls.", "That slope's relative changes, against those of coercive fields: the changes are 39% off; 12 of 14 go the right way. This met our marks.", "Barriers have no measured values. Other dopants weren't checked, nor the effects of vacancies.", "VASP's r²SCAN+rVV10 differs by 1% on 6 barriers (of 228 meV per formula unit on average).", "In undoped crystals, on 24 barriers (of 409 meV per formula unit on average), the differences from the RPA are 3% for r²SCAN+rVV10, 4% for r²SCAN, 8% for PBEsol, 4% for LDA and 2% for HSE06.", "The free path is searched twice, the second time harder, and the lower sound one is kept. ", "Our DFT code warns that the Berry phases' mesh is coarse, but 2×2×4 k-points changed 7 polarisations by 0.2% at most.", "Another quasi-random arrangement of the dopants changed 12 uniform barriers by 4% on average, and 19 meV per formula unit at most."], "starting_state": {"r²SCAN+rVV10": {"a_A": 3.289, "c_A": 5.0, "c_over_a": 1.52, "mean_u": 0.3973, "least_and_most_buckling_of_a_column_A": [0.33, 0.62], "volume_per_cation_site_A3": 23.41, "by_element": {"Al": {"coordination": 4.0, "bond_A": 1.909, "bader_charge_e": 2.49}, "Sc": {"coordination": 4.0, "bond_A": 2.077, "bader_charge_e": 1.88}, "Ca": {"coordination": 3.9, "bond_A": 2.247, "bader_charge_e": 1.42}, "Hf": {"coordination": 4.2, "bond_A": 2.073, "bader_charge_e": 2.35}, "N": {"coordination": 3.7, "bond_A": 1.954, "bader_charge_e": -2.26}}}, "gap_eV": {"r²SCAN+rVV10": 3.75, "HSE06": 4.64}}, "uniform_reversal": {"by the layered hexagonal structure": {"motion": "Each buckled layer flattens, and buckles the other way.", "barrier_meV_per_formula_unit": {"r²SCAN+rVV10": 76.3, "r²SCAN": 85.5, "PBEsol": 49.1, "LDA": 42.4, "HSE06": 75.4}, "polarisation_uC_per_cm2": {"r²SCAN+rVV10": 106.6, "r²SCAN": 107.6, "PBEsol": 104.3, "LDA": 104.0}, "steepest_slope_as_a_field_there_and_back_MV_per_cm": {"r²SCAN+rVV10": [11.5, 11.0], "r²SCAN": [12.7, 12.2], "PBEsol": [8.0, 7.6], "LDA": [7.3, 6.8]}, "reversed_state's_energy_meV_per_formula_unit": {"r²SCAN+rVV10": 7.6, "r²SCAN": 7.5, "PBEsol": 7.3, "LDA": 7.6}, "r²SCAN+rVV10": {"anions'_mean_travel_against_the_cations_A": 1.027, "effective_charge_of_an_anion_over_that_travel_e": -3.03, "images": {"charge_switched_uC_per_cm2": [0.0, 7.2, 16.5, 29.6, 48.0, 72.8, 110.7, 143.5, 166.7, 184.1, 196.6, 205.9, 213.1], "energy_meV_per_formula_unit": [0.0, 5.4, 19.7, 41.4, 62.9, 72.2, 69.1, 75.7, 66.6, 46.4, 26.6, 12.8, 7.6], "largest_force_left_eV_per_A": 0.04}}, "top": {"r²SCAN+rVV10": {"a_A": 3.423, "c_A": 4.422, "c_over_a": 1.292, "mean_u": 0.5327, "least_and_most_buckling_of_a_column_A": [-0.18, -0.09], "volume_per_cation_site_A3": 22.44, "by_element": {"Al": {"coordination": 4.1, "bond_A": 1.95, "bader_charge_e": 2.5}, "Sc": {"coordination": 4.7, "bond_A": 2.11, "bader_charge_e": 1.88}, "Ca": {"coordination": 4.8, "bond_A": 2.251, "bader_charge_e": 1.38}, "Hf": {"coordination": 4.7, "bond_A": 2.09, "bader_charge_e": 2.36}, "N": {"coordination": 4.2, "bond_A": 2.0, "bader_charge_e": -2.27}}}, "gap_eV": {"r²SCAN+rVV10": 2.07, "HSE06": 2.89}}}}, "lowest_free_path_found": {"search": "PET-MAD relaxed 10 paths, towards 1 reversed state. The one that was kept, by its r²SCAN+rVV10 top, began as the route by the layered hexagonal structure, taken as a moving front. It has 2 high summits in PET-MAD, of which r²SCAN+rVV10 refined 1.", "barrier_meV_per_formula_unit": {"r²SCAN+rVV10": 69.0, "r²SCAN": 79.1, "PBEsol": 40.3, "HSE06": 68.0}, "note": "Its columns are in step at its top, as at a saddle of uniform reversal, though a single atom can lead the motion there. That top is lower than the bands above found.", "r²SCAN+rVV10": {"barrier_eV_per_cell": 3.31, "columns_at_the_top": {"under a fifth of the way": 0, "on their way": 24, "over four fifths of the way": 0}}, "top": {"r²SCAN+rVV10": {"a_A": 3.449, "c_A": 4.321, "c_over_a": 1.253, "mean_u": 0.5017, "least_and_most_buckling_of_a_column_A": [-0.09, 0.1], "volume_per_cation_site_A3": 22.26, "by_element": {"Al": {"coordination": 4.5, "bond_A": 1.975, "bader_charge_e": 2.51}, "Sc": {"coordination": 4.8, "bond_A": 2.116, "bader_charge_e": 1.88}, "Ca": {"coordination": 4.9, "bond_A": 2.256, "bader_charge_e": 1.38}, "Hf": {"coordination": 4.9, "bond_A": 2.093, "bader_charge_e": 2.36}, "N": {"coordination": 4.5, "bond_A": 2.021, "bader_charge_e": -2.27}}}, "gap_eV": {"r²SCAN+rVV10": 1.92, "HSE06": 2.74}}}, "changes": {"from": "AlN with Sc on 33.3% of the cation sites, stress-free", "the barrier to uniform reversal by the layered hexagonal structure, in meV per formula unit": {"r²SCAN+rVV10": -5.5, "r²SCAN": -5.7, "PBEsol": -3.6, "LDA": -3.6, "HSE06": -4.9, "methods_agree_on_the_sign": "yes"}, "the barrier on the lowest free path found, in meV per formula unit": {"r²SCAN+rVV10": 9.0, "r²SCAN": 21.0, "HSE06": 11.1, "methods_agree_on_the_sign": "no among these, but there is no value in LDA", "note": "The two paths differ in kind, as only one has its rows in step at its top."}, "the polarisation that reverses by the layered hexagonal structure, in μC/cm²": {"r²SCAN+rVV10": -3.9, "r²SCAN": -3.7, "PBEsol": -4.1, "LDA": -4.6, "methods_agree_on_the_sign": "yes"}}, "r²SCAN+rVV10_structure_at_the_top_by_the_layered_hexagonal_structure": {"cell_A": [[10.27, 0.0, 0.0], [0.0, 11.859, 0.0], [0.0, 0.0, 8.844]], "fractional_positions": {"Al": "0.9986 0.0095 0.9628; 0.1608 0.2483 0.9597; 0.0000 0.1604 0.2175; 0.9950 0.0058 0.4671; 0.1591 0.2450 0.4708; 0.9953 0.1639 0.7129; 0.1593 0.4125 0.7087; 0.1639 0.9293 0.2163; 0.9942 0.4954 0.4564; 0.9952 0.6693 0.7109; 0.1601 0.9243 0.7128; 0.3304 0.1668 0.2133; 0.4998 0.4142 0.2135; 0.5045 0.2497 0.4601; 0.3339 0.4961 0.9613; 0.5053 0.7454 0.9561; 0.5035 0.9183 0.2184; 0.5068 0.7537 0.4741; 0.5078 0.9162 0.7126; 0.8339 0.2414 0.9671; 0.6687 0.1611 0.2256; 0.6700 0.9977 0.4621; 0.8327 0.2400 0.4628; 0.6691 0.1588 0.7063; 0.6625 0.5038 0.9744; 0.8360 0.9261 0.2218; 0.6655 0.4990 0.4565; 0.8299 0.7559 0.4671; 0.6721 0.6722 0.7071; 0.8357 0.9223 0.7081", "Sc": "0.1704 0.4026 0.2226; 0.0031 0.4960 0.9736; 0.1654 0.7592 0.9657; 0.1628 0.7588 0.4680; 0.3343 0.9974 0.9686; 0.5066 0.2504 0.9790; 0.3378 0.0030 0.4673; 0.3327 0.1713 0.7205; 0.5061 0.4155 0.7222; 0.3415 0.6700 0.2176; 0.3349 0.4941 0.4720; 0.3355 0.6691 0.7190; 0.6706 0.9989 0.9713; 0.8246 0.4022 0.2168; 0.8302 0.7574 0.9636; 0.6634 0.6719 0.2257", "Ca": "0.9976 0.6714 0.2213", "Hf": "0.8314 0.4126 0.7171", "N": "0.9992 0.0032 0.2366; 0.1635 0.2297 0.2398; 0.9955 0.1662 0.4860; 0.1508 0.4081 0.4845; 0.9975 0.0043 0.7308; 0.1488 0.2525 0.7293; 0.9988 0.1706 0.9819; 0.1779 0.4077 0.9790; 0.9960 0.4844 0.2329; 0.1817 0.7731 0.2315; 0.9860 0.6582 0.4943; 0.1548 0.9324 0.4856; 0.0026 0.5001 0.7284; 0.1564 0.7613 0.7261; 0.9982 0.6668 0.9652; 0.1534 0.9320 0.9826; 0.3386 0.0046 0.2295; 0.5008 0.2480 0.2341; 0.3348 0.1816 0.4811; 0.5152 0.4092 0.4823; 0.3364 0.9911 0.7288; 0.5172 0.2421 0.7335; 0.3225 0.1737 0.9837; 0.5009 0.4262 0.9836; 0.3431 0.4914 0.2341; 0.5017 0.7648 0.2443; 0.3441 0.6714 0.4834; 0.5147 0.9141 0.4855; 0.3213 0.4898 0.7309; 0.5154 0.7559 0.7260; 0.3447 0.6603 0.9741; 0.5028 0.9013 0.9844; 0.6656 0.0009 0.2377; 0.8350 0.2297 0.2391; 0.6661 0.1630 0.4760; 0.8277 0.4095 0.4802; 0.6698 0.9998 0.7265; 0.8301 0.2354 0.7301; 0.6788 0.1684 0.9946; 0.8194 0.4052 0.9766; 0.6553 0.4938 0.2325; 0.8205 0.7727 0.2434; 0.6680 0.6630 0.4843; 0.8351 0.9232 0.4834; 0.6729 0.5143 0.7366; 0.8312 0.7583 0.7194; 0.6593 0.6622 0.9803; 0.8474 0.9283 0.9857"}}, "notes_on_the_results": {"doubts": ["In LDA no saddle was found near the free path's top, so it has no value there."]}, "run_times": ["one route's r²SCAN+rVV10 relaxations and elastic bands in our DFT code, with starts and steps from PET-MAD (96 atoms): 827 s on 8 vCPUs (Intel Xeon).", "a search for paths with PET-MAD, and its r²SCAN+rVV10 saddles in our DFT code, 2 runs (96 atoms): 4,234 to 8,541 s each on 16 vCPUs (Intel Xeon).", "r²SCAN+rVV10 single points in our DFT code, with a search for lower electronic states and Bader charges (96 atoms): 832 s on 8 vCPUs (Intel Xeon).", "the phases, bands and saddle relaxed again in r²SCAN, in our DFT code, with steps from PET-MAD (96 atoms): 780 s on 8 vCPUs (Intel Xeon).", "r²SCAN single points in our DFT code, with a search for lower electronic states (96 atoms): 501 s on 8 vCPUs (Intel Xeon).", "the phases, bands and saddle relaxed again in PBEsol, in our DFT code, with steps from PET-MAD (96 atoms): 1,434 s on 8 vCPUs (Intel Xeon).", "PBEsol single points in our DFT code, with a search for lower electronic states (96 atoms): 71 s on 8 vCPUs (AMD EPYC).", "the phases, bands and saddle relaxed again in LDA, in our DFT code, with steps from PET-MAD (96 atoms): 2,203 s on 8 vCPUs (Intel Xeon).", "LDA single points in our DFT code, with a search for lower electronic states (96 atoms): 70 s on 8 vCPUs (AMD EPYC 9755).", "HSE06 single points in our DFT code, with a search for lower electronic states (96 atoms): 40 s on one H100.", "r²SCAN+rVV10 single points in our DFT code, with a search for lower electronic states and Berry phases (96 atoms): 596 s on 8 vCPUs (Intel Xeon).", "r²SCAN single points in our DFT code, with a search for lower electronic states and Berry phases (96 atoms): 612 s on 8 vCPUs (AMD EPYC).", "PBEsol single points in our DFT code, with a search for lower electronic states and Berry phases (96 atoms): 154 s on 8 vCPUs (AMD EPYC).", "LDA single points in our DFT code, with a search for lower electronic states and Berry phases (96 atoms): 109 s on 8 vCPUs (AMD EPYC)."]}